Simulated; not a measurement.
{"formula": "NaPu2F8", "space_group": "P-1", "property": "Bader charges", "method": {"name": "r²SCAN+U (U = 1 eV on Pu), with Bader's analysis of the density", "program": "our DFT code", "known_error": "In our tests on over 100 crystals, our DFT code's and VASP's mean charges of an element differed by 0.01 e in the median, and by about 0.3 e at most, in perchlorates, where our DFT code's match a calculation with all the electrons."}, "notes": ["A Bader charge is not an oxidation state: in a salt it's usually smaller, and in an alloy it also counts how the atoms share the space.", "Our own script averages the atoms' charges, and gives any maximum of the density on a bond between two like atoms of a non-metal or metalloid to those atoms.", "Electrons between the atoms, as in an electride, count as an atom's unless the density has a maximum there.", "The values leave out spin–orbit coupling.", "The remaining notes are on the crystal's structure and ground state.", "An order of f orbitals can distort a crystal far more here than it really does.", "r²SCAN+U can choose the wrong magnetic order, or give one to a crystal that really has none."], "caution": "The crystal's structure or ground state is in some doubt; see the notes after the results.", "values": {"mean_charges_e": {"Na": 0.92, "Pu": 2.62, "F": -0.77}, "mean_basin_volumes_Å3": {"Na": 9.0, "Pu": 15.9, "F": 13.8}}, "structure": {"cell": {"a": 4.091, "b": 6.359, "c": 6.631, "alpha": 105.03, "beta": 107.71, "gamma": 101.44}, "sites": [["Na", "1a", 0, 0, 0], ["Pu", "2i", 0.272, 0.3221, 0.6772], ["F", "2i", 0.1336, 0.9303, 0.6621], ["F", "2i", 0.2027, 0.5025, 0.3932], ["F", "2i", 0.2249, 0.7996, 0.2286], ["F", "2i", 0.4418, 0.3221, 0.0567]], "relaxed_in": "r²SCAN+U (U = 1 eV on Pu)", "starting_structure": "a calculated one from the Alexandria database"}, "ground_state": {"method": "r²SCAN+U", "program": "our DFT code", "energy_above_hull_meV_per_atom": 15, "magnetic_order": "ferromagnetic", "kind_of_order_is_decided_in_this_method": false}, "notes_on_the_results": {"notes": ["The remaining notes are on the crystal's structure and ground state.", "The crystal's relaxation began in space group C2/m with 11 atoms in the primitive cell, and didn't keep that symmetry.", "The ground state's moments on plutonium are the spins alone, without the orbital moments that spin–orbit coupling brings. The real moments on plutonium, and their order, may be quite different, or they may vanish.", "The magnetic order is undecided, since the lowest states are too close to rank with confidence.", "The ground state's Fermi level lies about 0.1 eV above a gap of about 1.5 eV, with 1 electron between them for every 11 atoms, and about 0.1 eV below a gap of about 0.8 eV, with 1 hole between them for every 11 atoms.", "The crystal comes out as a metal with its U, which suits insulators: a U favours moments, and an order of charges or orbitals that would open a gap can be missed."]}, "run_times": {"this_property": ["Our DFT code, r²SCAN+U single point with Bader charges (11 atoms, 768 k-points, spin-polarised): 53 s on 16 vCPUs (AMD EPYC)."]}}